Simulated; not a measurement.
{"material": "Sc(0001) on Ni₂Si(100) (Co₂Si structure)", "family": "metal films on ceramics with which they would react", "design": {"metal": "Sc(0001)", "substrate": "Ni2Si(100)"}, "interface": "Sc(0001) on Ni₂Si(100) (Co₂Si structure)", "metal_structure": "hcp", "model": "A clean film on a clean face, at 0 K. It is strained to a common cell with at least six of its atoms to a layer, and never to a smaller one or a multiple of that, even where the two lattices match, so it usually meets the face at many different sites. The work of adhesion is the work to part them, or twice the metal's surface energy if that is less. The contact angle follows from it by the Young–Dupré equation.", "method": "r²SCAN+rVV10 with PAW at 450 eV, in the DFT code. The learned potential PET-MAD searched for the face's reconstruction and the film's placing, and DFT relaxed the lowest that it found, with the ceramic's lower half held and the film's outer layers rigid. There is no dipole correction. Each material's crystal and surface energy, and an insulator's band edges, were calculated once beforehand, and aren't among this design's timed runs.", "check_against_measurements": {"summary": "This method failed its check. On 45 pairs that would react, changes in the work of adhesion were 1.3 J/m² from those of liquid drops, mostly read at second hand, where 0.45 was allowed and predicting none gives 0.94. Under half of the large changes had the right sign. The drops' works were divided by 0.78, for temperature. A real drop lies on the products of its reaction, while this film lies on the unreacted crystal. The angle was not scored, and the height and any barrier are unchecked.", "properties": {}}, "work_of_adhesion_J_per_m2": 3.0, "work_to_part_J_per_m2": 3.92, "work_to_part_before_sides_relax_J_per_m2": 4.3, "work_to_part_by_PET_MAD_J_per_m2": 3.58, "given_back_as_sides_relax_J_per_m2": {"film": 0.14, "ceramic": 0.25}, "contact_angle_degrees": 0, "metal_surface_energy_J_per_m2": 1.5, "ceramic_surface_energy_mean_of_both_faces_J_per_m2": 2.29, "first_layer_above_highest_ceramic_atom_angstrom": 1.54, "first_layer_to_nearest_ceramic_atom": {"Sc–Ni": {"least_angstrom": 2.32, "mean_angstrom": 2.55, "film_atoms": 8, "film_atoms_near_the_least": 6, "near_means_within_angstrom": 0.35}, "Sc–Si": {"least_angstrom": 2.71, "mean_angstrom": 2.9, "film_atoms": 8, "film_atoms_near_the_least": 7, "near_means_within_angstrom": 0.35}}, "in_the_top_angstrom_of_a_cell_of_the_bare_face": "2 Ni and 2 Si", "area_angstrom2": 77.5, "film_principal_strains": [0.0541, -0.0363], "angle_as_laid_between_film_shortest_in_plane_bond_and_face_shortest_repeat_degrees": 32.3, "k_mesh": [4, 3, 1], "crystals": ["Ni₂Si is indexed in Pnma, with a = 4.908 Å, b = 3.693 Å, c = 6.997 Å, as DFT relaxed it. It started from the Crystallography Open Database's entry 2310985, which PET-MAD relaxed first."], "structure_relaxed_by_PET_MAD": {"cell_angstrom": [[0.0, 6.997, 0.0], [-11.08, 0.0, 0.0], [0.0, 0.0, 29.675]], "elements": ["Ni", "Ni", "Ni", "Ni", "Ni", "Ni", "Si", "Si", "Si", "Si", "Si", "Si", "Ni", "Ni", "Ni", "Ni", "Ni", "Ni", "Ni", "Ni", "Ni", "Ni", "Ni", "Ni", "Si", "Si", "Si", "Si", "Si", "Si", "Ni", "Ni", "Ni", "Ni", "Ni", "Ni", "Ni", "Ni", "Ni", "Ni", "Ni", "Ni", "Si", "Si", "Si", "Si", "Si", "Si", "Ni", "Ni", "Ni", "Ni", "Ni", "Ni", "Ni", "Ni", "Ni", "Ni", "Ni", "Ni", "Si", "Si", "Si", "Si", "Si", "Si", "Ni", "Ni", "Ni", "Ni", "Ni", "Ni", "Sc", "Sc", "Sc", "Sc", "Sc", "Sc", "Sc", "Sc", "Sc", "Sc", "Sc", "Sc", "Sc", "Sc", "Sc", "Sc", "Sc", "Sc", "Sc", "Sc", "Sc", "Sc", "Sc", "Sc", "Sc", "Sc", "Sc", "Sc", "Sc", "Sc", "Sc", "Sc"], "positions_angstrom": [[-6.466, 2.156, 5.5], [-2.773, 2.156, 5.5], [-10.159, 2.156, 5.5], [-6.466, 6.636, 6.156], [-2.772, 6.636, 6.156], [-10.159, 6.636, 6.156], [-6.465, 4.346, 6.143], [-2.772, 4.346, 6.143], [-10.159, 4.346, 6.143], [-4.619, 0.926, 6.118], [-0.926, 0.926, 6.118], [-8.312, 0.926, 6.118], [-4.619, 3.131, 6.807], [-0.926, 3.131, 6.807], [-8.312, 3.131, 6.807], [-4.619, 5.539, 7.31], [-0.926, 5.539, 7.31], [-8.312, 5.539, 7.31], [-6.465, 1.484, 7.817], [-2.772, 1.484, 7.817], [-10.158, 1.484, 7.817], [-6.464, 3.96, 8.434], [-2.771, 3.96, 8.434], [-10.157, 3.96, 8.434], [-6.465, 6.26, 8.528], [-2.772, 6.26, 8.528], [-10.159, 6.26, 8.528], [-4.617, 2.696, 9.004], [-0.924, 2.696, 9.004], [-8.31, 2.696, 9.004], [-4.618, 0.438, 9.233], [-0.925, 0.438, 9.233], [-8.312, 0.438, 9.233], [-4.616, 4.945, 9.813], [-0.923, 4.945, 9.813], [-8.31, 4.945, 9.813], [-6.457, 2.01, 10.296], [-2.778, 2.022, 10.303], [-10.159, 1.995, 10.254], [-6.42, 6.539, 10.798], [-2.809, 6.548, 10.782], [-10.166, 6.522, 10.876], [-6.446, 4.273, 11.032], [-2.789, 4.286, 11.061], [-10.154, 4.234, 10.989], [-4.613, 0.776, 11.489], [-0.965, 0.749, 11.506], [-8.277, 0.738, 11.505], [-4.616, 3.058, 11.695], [-0.941, 3.035, 11.675], [-8.29, 3.018, 11.665], [-4.582, 5.619, 12.41], [-1.11, 5.537, 12.254], [-8.166, 5.512, 12.218], [-6.429, 1.281, 12.851], [-2.805, 1.252, 12.873], [-10.167, 1.438, 12.678], [-6.452, 3.846, 13.295], [-2.784, 3.837, 13.334], [-10.142, 3.759, 13.216], [-6.483, 6.05, 13.991], [-2.752, 6.037, 14.091], [-10.165, 6.088, 13.252], [-4.624, 2.522, 13.924], [-0.985, 2.596, 13.982], [-8.231, 2.61, 13.99], [-4.63, 0.344, 14.476], [-0.791, 0.32, 14.074], [-8.44, 0.327, 14.021], [-4.639, 4.649, 14.766], [-0.662, 4.88, 14.566], [-8.546, 4.918, 14.547], [-13.173, 11.244, 16.342], [-13.036, 7.799, 16.233], [-10.141, 9.644, 15.964], [-7.106, 11.227, 16.285], [-10.132, 6.141, 16.142], [-7.224, 7.8, 16.156], [-15.694, 9.496, 16.658], [-15.671, 6.132, 16.733], [-13.695, 9.506, 19.004], [-13.67, 6.066, 19.068], [-10.906, 7.822, 18.873], [-8.175, 9.519, 18.864], [-10.932, 11.282, 18.887], [-8.151, 6.014, 18.919], [-16.555, 7.805, 19.117], [-16.5, 11.271, 19.122], [-12.872, 11.285, 21.583], [-12.872, 7.786, 21.583], [-10.102, 9.536, 21.583], [-7.332, 11.285, 21.583], [-10.102, 6.037, 21.583], [-7.332, 7.786, 21.583], [-15.642, 9.536, 21.583], [-15.642, 6.037, 21.583], [-13.795, 9.536, 24.175], [-13.795, 6.037, 24.175], [-11.025, 7.786, 24.175], [-8.255, 9.536, 24.175], [-11.025, 11.285, 24.175], [-8.255, 6.037, 24.175], [-16.565, 7.786, 24.175], [-16.565, 11.285, 24.175]]}, "structure_relaxed_by_DFT": {"cell_angstrom": [[0.0, 6.997, 0.0], [-11.08, 0.0, 0.0], [0.0, 0.0, 29.675]], "elements": ["Ni", "Ni", "Ni", "Ni", "Ni", "Ni", "Si", "Si", "Si", "Si", "Si", "Si", "Ni", "Ni", "Ni", "Ni", "Ni", "Ni", "Ni", "Ni", "Ni", "Ni", "Ni", "Ni", "Si", "Si", "Si", "Si", "Si", "Si", "Ni", "Ni", "Ni", "Ni", "Ni", "Ni", "Ni", "Ni", "Ni", "Ni", "Ni", "Ni", "Si", "Si", "Si", "Si", "Si", "Si", "Ni", "Ni", "Ni", "Ni", "Ni", "Ni", "Ni", "Ni", "Ni", "Ni", "Ni", "Ni", "Si", "Si", "Si", "Si", "Si", "Si", "Ni", "Ni", "Ni", "Ni", "Ni", "Ni", "Sc", "Sc", "Sc", "Sc", "Sc", "Sc", "Sc", "Sc", "Sc", "Sc", "Sc", "Sc", "Sc", "Sc", "Sc", "Sc", "Sc", "Sc", "Sc", "Sc", "Sc", "Sc", "Sc", "Sc", "Sc", "Sc", "Sc", "Sc", "Sc", "Sc", "Sc", "Sc"], "positions_angstrom": [[-6.466, 2.156, 5.5], [-2.773, 2.156, 5.5], [-10.159, 2.156, 5.5], [-6.466, 6.636, 6.156], [-2.772, 6.636, 6.156], [-10.159, 6.636, 6.156], [-6.465, 4.346, 6.143], [-2.772, 4.346, 6.143], [-10.159, 4.346, 6.143], [-4.619, 0.926, 6.118], [-0.926, 0.926, 6.118], [-8.312, 0.926, 6.118], [-4.619, 3.131, 6.807], [-0.926, 3.131, 6.807], [-8.312, 3.131, 6.807], [-4.619, 5.539, 7.31], [-0.926, 5.539, 7.31], [-8.312, 5.539, 7.31], [-6.465, 1.484, 7.817], [-2.772, 1.484, 7.817], [-10.158, 1.484, 7.817], [-6.464, 3.96, 8.434], [-2.771, 3.96, 8.434], [-10.157, 3.96, 8.434], [-6.465, 6.26, 8.528], [-2.772, 6.26, 8.528], [-10.159, 6.26, 8.528], [-4.617, 2.696, 9.004], [-0.924, 2.696, 9.004], [-8.31, 2.696, 9.004], [-4.618, 0.438, 9.233], [-0.925, 0.438, 9.233], [-8.312, 0.438, 9.233], [-4.616, 4.945, 9.813], [-0.923, 4.945, 9.813], [-8.31, 4.945, 9.813], [-6.459, 2.07, 10.301], [-2.774, 2.079, 10.308], [-10.158, 2.074, 10.275], [-6.424, 6.571, 10.782], [-2.812, 6.576, 10.768], [-10.17, 6.569, 10.849], [-6.449, 4.32, 11.064], [-2.79, 4.328, 11.089], [-10.156, 4.299, 11.06], [-4.614, 0.8, 11.483], [-0.971, 0.793, 11.481], [-8.281, 0.785, 11.474], [-4.619, 3.088, 11.677], [-0.935, 3.073, 11.685], [-8.295, 3.055, 11.682], [-4.6, 5.642, 12.366], [-1.094, 5.589, 12.219], [-8.188, 5.568, 12.183], [-6.443, 1.3, 12.813], [-2.798, 1.274, 12.842], [-10.173, 1.433, 12.683], [-6.456, 3.864, 13.287], [-2.792, 3.859, 13.318], [-10.136, 3.764, 13.266], [-6.462, 6.071, 13.92], [-2.779, 6.058, 14.032], [-10.172, 6.091, 13.281], [-4.631, 2.537, 13.881], [-1.005, 2.604, 13.959], [-8.218, 2.617, 13.986], [-4.636, 0.367, 14.416], [-0.808, 0.334, 14.049], [-8.428, 0.342, 13.98], [-4.648, 4.667, 14.729], [-0.727, 4.889, 14.511], [-8.491, 4.948, 14.497], [-13.159, 11.271, 16.327], [-13.035, 7.807, 16.181], [-10.143, 9.567, 15.93], [-7.155, 11.242, 16.255], [-10.162, 6.082, 16.112], [-7.243, 7.783, 16.089], [-15.692, 9.524, 16.595], [-15.663, 6.146, 16.682], [-13.633, 9.498, 18.933], [-13.596, 6.069, 18.996], [-10.83, 7.81, 18.839], [-8.091, 9.512, 18.794], [-10.837, 11.275, 18.872], [-8.083, 6.036, 18.87], [-16.467, 7.817, 19.094], [-16.409, 11.295, 19.09], [-12.867, 11.286, 21.528], [-12.867, 7.788, 21.528], [-10.097, 9.537, 21.528], [-7.327, 11.286, 21.528], [-10.097, 6.038, 21.528], [-7.327, 7.788, 21.528], [-15.637, 9.537, 21.528], [-15.637, 6.038, 21.528], [-13.79, 9.537, 24.12], [-13.79, 6.038, 24.12], [-11.02, 7.788, 24.12], [-8.25, 9.537, 24.12], [-11.02, 11.286, 24.12], [-8.25, 6.038, 24.12], [-16.56, 7.788, 24.12], [-16.56, 11.286, 24.12]]}, "work_of_adhesion_is_capped": "The calculated work to part is larger than the metal's own work of cohesion, so the work of adhesion is the latter. The work to part is the interface's, and a margin of under about 0.1 J/m² doesn't settle which would break first.", "notes_on_the_results": {"warnings": ["By PET-MAD's energies of known phases, these two would react, by 0.43 eV an atom. This is their contact before any new phase has grown."]}, "run_times": ["search of a film's placings with PET-MAD (104 atoms): 86 s on 16 vCPUs (AMD EPYC).", "r²SCAN+rVV10 relaxation of a slab, 5 runs (32 to 104 atoms): 53 to 767 s each on 16 vCPUs (AMD EPYC, Intel Xeon)."]}